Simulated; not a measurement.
{"formula": "Bi3W2SbO12", "space_group": "P1", "property": "Raman spectrum", "method": {"name": "harmonic modes at Γ, from force constants, Born charges and Raman tensors by perturbation theory in r²SCAN, with Placzek's formula for a powder's areas at 532 nm and 300 K, off resonance", "program": "The DFT code, with our own scripts for the modes, their symmetries and their areas", "known_error": "In our tests on 40 insulators, half of 110 measured Raman lines were met within 1.4%, and nine in ten within 7%; the line of largest area was the one that is measured strongest in 8 of 10 crystals (whose spectra we took from memory), and no efficiency was set against a measured one."}, "notes": ["Strongest means of largest area. Widths aren't calculated, and a narrow line may stand taller.", "Only a few kinds of bond are examined in naming a mode's motion, so it may also stretch others.", "Polar modes are given at their transverse frequencies, with only the Raman area that is scattered within about 15 cm⁻¹ of those. Their longitudinal and oblique waves scatter at other frequencies, and are left out of the lines, the total and the shares.", "The vibrations are calculated without spin–orbit coupling, which can shift them with such heavy atoms.", "Stability away from Γ wasn't calculated."], "caution": "Some of these results are doubtful; see the notes after them.", "structure": {"cell": {"a": 5.466, "b": 5.514, "c": 8.752, "alpha": 108.64, "beta": 89.99, "gamma": 90.58}, "sites": [["Bi", "1a", 0, 0, 0], ["Bi", "1a", 0.0536, 0.3608, 0.6887], ["Bi", "1a", 0.5027, 0.8547, 0.6869], ["W", "1a", 0.0215, 0.7261, 0.3414], ["W", "1a", 0.5266, 0.2282, 0.34], ["Sb", "1a", 0.5604, 0.4882, 0.9894], ["O", "1a", 0.1015, 0.9047, 0.556], ["O", "1a", 0.2456, 0.7313, 0.8326], ["O", "1a", 0.2402, 0.4771, 0.3058], ["O", "1a", 0.2977, 0.9818, 0.3031], ["O", "1a", 0.3091, 0.2354, 0.839], ["O", "1a", 0.4478, 0.402, 0.5556], ["O", "1a", 0.5907, 0.2005, 0.1239], ["O", "1a", 0.7489, 0.7153, 0.8455], ["O", "1a", 0.789, 0.0612, 0.3757], ["O", "1a", 0.753, 0.5637, 0.3808], ["O", "1a", 0.7968, 0.2287, 0.8515], ["O", "1a", 0.9534, 0.6885, 0.1253]], "relaxed_in": "r²SCAN", "starting_structure": "a calculated one from the Materials Project"}, "values": {"lines_allowed_by_symmetry": 51, "strongest_line_cm-1": 796, "strongest_line_percent_of_area": 17, "strongest_line_efficiency_1e-9_per_cm_per_sr": 730, "total_efficiency_1e-9_per_cm_per_sr": 4300, "lines": [{"frequency_cm-1": 42, "symmetry": "A", "area_percent_of_strongest": null, "kinetic_energy_and_motion": "O 33%, Bi 30%, Sb 28%"}, {"frequency_cm-1": 57, "symmetry": "A", "area_percent_of_strongest": 16, "kinetic_energy_and_motion": "Bi 39%, W 34%, O 20%"}, {"frequency_cm-1": 62, "symmetry": "A", "area_percent_of_strongest": 8, "kinetic_energy_and_motion": "O 47%, Bi 27%, W 18%"}, {"frequency_cm-1": 66, "symmetry": "A", "area_percent_of_strongest": 5, "kinetic_energy_and_motion": "Bi 53%, O 25%, W 20%"}, {"frequency_cm-1": 75, "symmetry": "A", "area_percent_of_strongest": 3, "kinetic_energy_and_motion": "Bi 76%"}, {"frequency_cm-1": 85, "symmetry": "A", "area_percent_of_strongest": 2, "kinetic_energy_and_motion": "Bi 64%, Sb 22%"}, {"frequency_cm-1": 90, "symmetry": "A", "area_percent_of_strongest": 9, "kinetic_energy_and_motion": "Bi 83%"}, {"frequency_cm-1": 92, "symmetry": "A", "area_percent_of_strongest": 13, "kinetic_energy_and_motion": "Bi 46%, W 22%, O 18%"}, {"frequency_cm-1": 99, "symmetry": "A", "area_percent_of_strongest": 8, "kinetic_energy_and_motion": "Bi 69%"}, {"frequency_cm-1": 118, "symmetry": "A", "area_percent_of_strongest": "<1", "kinetic_energy_and_motion": "Bi 61%, Sb 29%"}, {"frequency_cm-1": 131, "symmetry": "A", "area_percent_of_strongest": 13, "kinetic_energy_and_motion": "O 75%"}, {"frequency_cm-1": 135, "symmetry": "A", "area_percent_of_strongest": 8, "kinetic_energy_and_motion": "O 59%, Bi 30%"}, {"frequency_cm-1": 148, "symmetry": "A", "area_percent_of_strongest": 6, "kinetic_energy_and_motion": "O 82%"}, {"frequency_cm-1": 158, "symmetry": "A", "area_percent_of_strongest": 4, "kinetic_energy_and_motion": "Bi 48%, Sb 27%"}, {"frequency_cm-1": 165, "symmetry": "A", "area_percent_of_strongest": 4, "kinetic_energy_and_motion": "Sb 35%, Bi 23%, O 23%"}, {"frequency_cm-1": 181, "symmetry": "A", "area_percent_of_strongest": 1, "kinetic_energy_and_motion": "W 51%, O 24%, Bi 16%"}, {"frequency_cm-1": 183, "symmetry": "A", "area_percent_of_strongest": 2, "kinetic_energy_and_motion": "W 65%, O 24%"}, {"frequency_cm-1": 200, "symmetry": "A", "area_percent_of_strongest": 2, "kinetic_energy_and_motion": "W 68%, O 27%"}, {"frequency_cm-1": 221, "symmetry": "A", "area_percent_of_strongest": 18, "kinetic_energy_and_motion": "O 70%"}, {"frequency_cm-1": 224, "symmetry": "A", "area_percent_of_strongest": 26, "kinetic_energy_and_motion": "O 68%, Bi 17%"}, {"frequency_cm-1": 242, "symmetry": "A", "area_percent_of_strongest": 8, "kinetic_energy_and_motion": "O 90%"}, {"frequency_cm-1": 251, "symmetry": "A", "area_percent_of_strongest": 12, "kinetic_energy_and_motion": "O 87%"}, {"frequency_cm-1": 275, "symmetry": "A", "area_percent_of_strongest": 39, "kinetic_energy_and_motion": "O 90%"}, {"frequency_cm-1": 286, "symmetry": "A", "area_percent_of_strongest": 20, "kinetic_energy_and_motion": "O 90%"}, {"frequency_cm-1": 292, "symmetry": "A", "area_percent_of_strongest": 22, "kinetic_energy_and_motion": "O 86%"}, {"frequency_cm-1": 297, "symmetry": "A", "area_percent_of_strongest": 14, "kinetic_energy_and_motion": "O 94%"}, {"frequency_cm-1": 302, "symmetry": "A", "area_percent_of_strongest": 27, "kinetic_energy_and_motion": "O 88%"}, {"frequency_cm-1": 308, "symmetry": "A", "area_percent_of_strongest": 18, "kinetic_energy_and_motion": "O 93%"}, {"frequency_cm-1": 313, "symmetry": "A", "area_percent_of_strongest": 15, "kinetic_energy_and_motion": "O 89%"}, {"frequency_cm-1": 322, "symmetry": "A", "area_percent_of_strongest": 2, "kinetic_energy_and_motion": "O 97%"}, {"frequency_cm-1": 349, "symmetry": "A", "area_percent_of_strongest": 14, "kinetic_energy_and_motion": "O 95%"}, {"frequency_cm-1": 358, "symmetry": "A", "area_percent_of_strongest": 29, "kinetic_energy_and_motion": "O 95%"}, {"frequency_cm-1": 359, "symmetry": "A", "area_percent_of_strongest": 10, "kinetic_energy_and_motion": "O 82%, W 15%"}, {"frequency_cm-1": 405, "symmetry": "A", "area_percent_of_strongest": 4, "kinetic_energy_and_motion": "O 98%"}, {"frequency_cm-1": 413, "symmetry": "A", "area_percent_of_strongest": 1, "kinetic_energy_and_motion": "O 96%"}, {"frequency_cm-1": 417, "symmetry": "A", "area_percent_of_strongest": 1, "kinetic_energy_and_motion": "O 99%"}, {"frequency_cm-1": 421, "symmetry": "A", "area_percent_of_strongest": 2, "kinetic_energy_and_motion": "O 98%"}, {"frequency_cm-1": 427, "symmetry": "A", "area_percent_of_strongest": 7, "kinetic_energy_and_motion": "O 99%"}, {"frequency_cm-1": 443, "symmetry": "A", "area_percent_of_strongest": 2, "kinetic_energy_and_motion": "O 99%"}, {"frequency_cm-1": 466, "symmetry": "A", "area_percent_of_strongest": "<1", "kinetic_energy_and_motion": "O 98%"}, {"frequency_cm-1": 507, "symmetry": "A", "area_percent_of_strongest": "<1", "kinetic_energy_and_motion": "O 97%"}, {"frequency_cm-1": 538, "symmetry": "A", "area_percent_of_strongest": "<1", "kinetic_energy_and_motion": "O 97%"}, {"frequency_cm-1": 576, "symmetry": "A", "area_percent_of_strongest": "<1", "kinetic_energy_and_motion": "O 96%"}, {"frequency_cm-1": 593, "symmetry": "A", "area_percent_of_strongest": 4, "kinetic_energy_and_motion": "O 91%; stretches W–O"}, {"frequency_cm-1": 681, "symmetry": "A", "area_percent_of_strongest": 3, "kinetic_energy_and_motion": "O 95%; stretches W–O"}, {"frequency_cm-1": 688, "symmetry": "A", "area_percent_of_strongest": 6, "kinetic_energy_and_motion": "O 91%; stretches W–O"}, {"frequency_cm-1": 698, "symmetry": "A", "area_percent_of_strongest": 23, "kinetic_energy_and_motion": "O 96%; stretches W–O"}, {"frequency_cm-1": 731, "symmetry": "A", "area_percent_of_strongest": 22, "kinetic_energy_and_motion": "O 96%; stretches W–O"}, {"frequency_cm-1": 796, "symmetry": "A", "area_percent_of_strongest": 100, "kinetic_energy_and_motion": "O 99%; stretches W–O"}, {"frequency_cm-1": 826, "symmetry": "A", "area_percent_of_strongest": 28, "kinetic_energy_and_motion": "O 92%; stretches W–O"}, {"frequency_cm-1": 991, "symmetry": "A", "area_percent_of_strongest": "<1", "kinetic_energy_and_motion": "O 98%; stretches W–O"}], "optical_modes_by_where_symmetry_allows_them": {"Raman and infrared": "51A"}, "mean_electronic_permittivity": 5.65}, "ground_state": {"method": "r²SCAN", "program": "dft", "energy_above_hull_meV_per_atom": 8, "magnetic_order": "none"}, "notes_on_the_results": {"notes": ["Its lines under 50 cm⁻¹ aren't counted among the strongest, in the shares or in the efficiencies. They lie close to the laser's own line, and their areas go nearly as the inverse square of an unsure frequency. As calculated, and in percent of the strongest line above 50 cm⁻¹, the area is 42 at 42 cm⁻¹.", "In the vibration at 796 cm⁻¹, with the largest move of an atom taken as 0.1 Å, the first-order changes of length include +0.02 to +0.11 Å for W–O (1.78 to 1.88 Å long, and changing most at 1.79), −0.06 to +0.01 Å for Sb–O (2.03 to 2.28 Å long, and changing most at 2.26) and −0.07 to +0.01 Å for Bi–O (2.14 to 2.53 Å long, and changing most at 2.33).", "For the three strongest lines above 50 cm⁻¹, the sites with at least 15% of the kinetic energy are: O9 (21%), O1 (18%), O12 (16%) and O10 (15%) in the A line at 796 cm⁻¹; none in the A line at 275 cm⁻¹; O12 (32%) and O7 (22%) in the A line at 358 cm⁻¹. An element's sites are numbered in the structure's order.", "With a least direct gap of only 2.32 eV in r²SCAN, the Raman strengths are rough, and in our test a gap of 1.2 eV gave ZnO the wrong strongest line. They grow fast as a gap narrows, so any error in the gap shows in them, and a laser of 2.33 eV that is near the real gap, or above it, gives other strengths, by resonance.", "The remaining notes are on the crystal's structure and ground state.", "Without spin–orbit coupling, a wide gap in r²SCAN of an oxide of Bi is typically within about 10% of the measured edge of absorption."]}, "run_times": {"this_property": ["r²SCAN DFPT Γ-point phonons, permittivity and Born charges with their ground state (18 atoms, 72 k-points, further k-points of its own for the field's response): 78 s on 16 vCPUs (AMD EPYC).", "r²SCAN DFPT Γ-point phonons with their ground state (18 atoms, 240 k-points): 8.2 min on 16 vCPUs (AMD EPYC).", "r²SCAN DFPT Raman tensors and χ⁽²⁾ with their ground state (18 atoms, 60 k-points, further k-points of its own for the field's response): 5.1 min on 16 vCPUs (Intel Xeon).", "Together these used 3.9 vCPU-hours."]}}